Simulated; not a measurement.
{"series": "F–F pairs in conductors", "what_changes": "the host", "about": "These values are gathered from the members' own records, and the series may have further members that aren't given here. A pair of members is compared in the methods that have both. The methods disagree on it if two put it in opposite orders, each by more than any stated margin, and it's otherwise too close to tell if one is within that margin. Signs are counted likewise. A percentage is null where the mean size is within the margin. Agreement between methods doesn't show that they're right.", "quantities": [{"quantity": "the greatest binding energy among the forms calculated, positive where the two attract, in eV", "methods_and_checks": [{"for": ["Al, with F (off-centre in a vacancy of Al)"], "about": "Plane-wave PAW DFT in VASP 6.6.1, at 0 K and with no zero-point energy, in one periodic supercell of the ideal crystal. The learned potential PET-MAD proposed starts, and r²SCAN relaxed them. PBEsol and RPBE are single points on those structures, scaled to each one's own volume, and might themselves prefer others. r²SCAN is corrected to a denser k-mesh, on which the other two ran self-consistently. All three share r²SCAN's correction for elastic images. Against five measured pairs of substitutional metals in Cu and Ag, r²SCAN's mean error is 0.03 eV (29%), and it missed our mark on their differences, so close members may be out of order. It binds six measured pairs with interstitial guests in Nb and Ta 8 to 80% too weakly, which met our mark for two interstitials, and missed it for an interstitial with a substitutional guest. Compounds haven't been checked. In three tests in Al and Cu, a larger cell moved r²SCAN's values by 0.001 to 0.08 eV (2 to 60%)."}, {"for": ["Cu, with F (in place of Cu)", "Mo, with F (off-centre in a vacancy of Mo)", "Ru, with F (off-centre in a vacancy of Ru)"], "about": "Plane-wave PAW DFT in VASP 6.6.1, at 0 K and with no zero-point energy, in one periodic supercell of the ideal crystal. The learned potential PET-MAD proposed starts, and r²SCAN relaxed them. PBEsol and RPBE are single points on those structures, scaled to each one's own volume, and might themselves prefer others. All three share r²SCAN's corrections for a denser k-mesh and for elastic images. Against five measured pairs of substitutional metals in Cu and Ag, r²SCAN's mean error is 0.03 eV (29%), and it missed our mark on their differences, so close members may be out of order. It binds six measured pairs with interstitial guests in Nb and Ta 8 to 80% too weakly, which met our mark for two interstitials, and missed it for an interstitial with a substitutional guest. Compounds haven't been checked. In three tests in Al and Cu, a larger cell moved r²SCAN's values by 0.001 to 0.08 eV (2 to 60%)."}], "members": [{"member": "Al, with F (off-centre in a vacancy of Al)", "note": "r²SCAN's are 2.27 Å apart. Its own record lists doubts.", "r²SCAN": 1.115, "PBEsol": 0.902, "RPBE": 0.977}, {"member": "Cu, with F (in place of Cu)", "note": "r²SCAN's are 2.45 Å apart. Its own record lists doubts.", "r²SCAN": 0.592, "PBEsol": 0.53, "RPBE": 0.469}, {"member": "Mo, with F (off-centre in a vacancy of Mo)", "note": "r²SCAN's are 2.32 Å apart. Its own record lists doubts.", "r²SCAN": 2.121, "PBEsol": 2.01, "RPBE": 1.967}, {"member": "Ru, with F (off-centre in a vacancy of Ru)", "note": "r²SCAN's are 2.22 Å apart. Its own record lists doubts.", "r²SCAN": 1.528, "PBEsol": 1.52, "RPBE": 1.464}], "agreement": {"margin": 0.02, "all methods": {"on_each_member's_sign": {"agree": 4, "disagree": 0}, "on_each_pair's_order": {"agree": 6, "disagree": 0}}, "PBEsol against r²SCAN": {"on_each_member's_sign": {"agree": 4, "disagree": 0}, "on_each_pair's_order": {"agree": 6, "disagree": 0}, "mean_difference": -0.0985, "mean_absolute_difference_as_percent_of_the_mean_size": 7.4, "mean_absolute_difference_in_changes_between_members_as_percent_of_their_mean_size": 13.3}, "RPBE against r²SCAN": {"on_each_member's_sign": {"agree": 4, "disagree": 0}, "on_each_pair's_order": {"agree": 6, "disagree": 0}, "mean_difference": -0.12, "mean_absolute_difference_as_percent_of_the_mean_size": 8.9, "mean_absolute_difference_in_changes_between_members_as_percent_of_their_mean_size": 5.7}}}, {"quantity": "the binding energy of the closest form calculated (r²SCAN's lowest of any within 0.15 Å of the least distance), positive where the two attract, in eV", "methods_and_checks": [{"for": ["Al, with F (off-centre in a vacancy of Al)"], "about": "Plane-wave PAW DFT in VASP 6.6.1, at 0 K and with no zero-point energy, in one periodic supercell of the ideal crystal. The learned potential PET-MAD proposed starts, and r²SCAN relaxed them. PBEsol and RPBE are single points on those structures, scaled to each one's own volume, and might themselves prefer others. r²SCAN is corrected to a denser k-mesh, on which the other two ran self-consistently. All three share r²SCAN's correction for elastic images. Against five measured pairs of substitutional metals in Cu and Ag, r²SCAN's mean error is 0.03 eV (29%), and it missed our mark on their differences, so close members may be out of order. It binds six measured pairs with interstitial guests in Nb and Ta 8 to 80% too weakly, which met our mark for two interstitials, and missed it for an interstitial with a substitutional guest. Compounds haven't been checked. In three tests in Al and Cu, a larger cell moved r²SCAN's values by 0.001 to 0.08 eV (2 to 60%)."}, {"for": ["Cu, with F (in place of Cu)", "Mo, with F (off-centre in a vacancy of Mo)", "Ru, with F (off-centre in a vacancy of Ru)"], "about": "Plane-wave PAW DFT in VASP 6.6.1, at 0 K and with no zero-point energy, in one periodic supercell of the ideal crystal. The learned potential PET-MAD proposed starts, and r²SCAN relaxed them. PBEsol and RPBE are single points on those structures, scaled to each one's own volume, and might themselves prefer others. All three share r²SCAN's corrections for a denser k-mesh and for elastic images. Against five measured pairs of substitutional metals in Cu and Ag, r²SCAN's mean error is 0.03 eV (29%), and it missed our mark on their differences, so close members may be out of order. It binds six measured pairs with interstitial guests in Nb and Ta 8 to 80% too weakly, which met our mark for two interstitials, and missed it for an interstitial with a substitutional guest. Compounds haven't been checked. In three tests in Al and Cu, a larger cell moved r²SCAN's values by 0.001 to 0.08 eV (2 to 60%)."}], "members": [{"member": "Al, with F (off-centre in a vacancy of Al)", "note": "r²SCAN's are 2.27 Å apart. Its own record lists doubts.", "r²SCAN": 1.115, "PBEsol": 0.902, "RPBE": 0.977}, {"member": "Cu, with F (in place of Cu)", "note": "r²SCAN's are 2.45 Å apart. Its own record lists doubts.", "r²SCAN": 0.592, "PBEsol": 0.53, "RPBE": 0.469}, {"member": "Mo, with F (off-centre in a vacancy of Mo)", "note": "r²SCAN's are 2.32 Å apart. Its own record lists doubts.", "r²SCAN": 2.121, "PBEsol": 2.01, "RPBE": 1.967}, {"member": "Ru, with F (off-centre in a vacancy of Ru)", "note": "r²SCAN's are 2.22 Å apart. Its own record lists doubts.", "r²SCAN": 1.528, "PBEsol": 1.52, "RPBE": 1.464}], "agreement": {"margin": 0.02, "all methods": {"on_each_member's_sign": {"agree": 4, "disagree": 0}, "on_each_pair's_order": {"agree": 6, "disagree": 0}}, "PBEsol against r²SCAN": {"on_each_member's_sign": {"agree": 4, "disagree": 0}, "on_each_pair's_order": {"agree": 6, "disagree": 0}, "mean_difference": -0.0985, "mean_absolute_difference_as_percent_of_the_mean_size": 7.4, "mean_absolute_difference_in_changes_between_members_as_percent_of_their_mean_size": 13.3}, "RPBE against r²SCAN": {"on_each_member's_sign": {"agree": 4, "disagree": 0}, "on_each_pair's_order": {"agree": 6, "disagree": 0}, "mean_difference": -0.12, "mean_absolute_difference_as_percent_of_the_mean_size": 8.9, "mean_absolute_difference_in_changes_between_members_as_percent_of_their_mean_size": 5.7}}}]}